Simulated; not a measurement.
{"property": "migration barrier, by several methods", "host": "ZnTe", "host_structure": "zinc-blende", "defect": "interstitial In", "charge": 3, "unpaired_electrons": 0, "definition": "The highest point of the lowest path that was found on which the guest can travel without end in at least one direction, counted from the defect's lowest form (a form is a relaxed local minimum), at a fixed charge and spin. As for diffusion in equilibrium, the path needn't pass through that form, though a guest that starts there has to get out of it first. The guest may take a host atom's site while that atom stays beside it (within 3.3 Å for the lowest form, unless the path has a lower one, and about 4.7 Å on the way, or 0.3 Å more in the larger cell). It leaves out the energy to form the defect, and any trapping at others. That path is r²SCAN's, for travel in all three dimensions. A rough first look in r²SCAN tried the charges +3 and +1. This one was taken as the lowest of those over part of the gap. It needn't be the stable one at a given Fermi level.", "in_every_method": "The structures are r²SCAN's, in fixed supercells on the host's r²SCAN lattice, and the other methods' values are at those. A method shares the doubts of those that it builds on. There is no zero-point, thermal or spin–orbit term, and the two functionals have no added dispersion term. The values are for supercells with no spin polarisation, and a state with opposite moments on two parts of the defect can be lower. A charged cell has a uniform background, and no correction, which would nearly cancel in a barrier.", "check_against_measurements": "Only the two functionals were set against measurements of anything like this defect. The search can miss a lower form or path, which no later method would mend, and a measured barrier can include trapping or be along a harder direction.", "methods": [{"method": "r²SCAN", "program": "dft", "how": "Plane-wave PAW DFT, on the host's r²SCAN lattice, with the supercell fixed and all atoms free. Forms were relaxed from many starts and joined by climbing-image elastic bands, in r²SCAN at 420 eV, in 64 sites with 2×2×2 k-points. The search then went on from its low forms and hops in 128 sites with one mean-value k-point. In all it took 43 relaxations and 10 bands in r²SCAN. r²SCAN's barrier is from single points on the deciding structures, at 520 eV with 2×2×2 k-points. Those runs were made earlier, and aren't among the times below.", "known_error": "It missed 10 loosely measured barriers of interstitials, most in nitrides, by 0.43 eV on average (at worst 1.15 too low).", "doubts": ["Some of these results are doubtful; see the notes after them."], "barrier_eV": 0.57, "notes_on_the_results": {"doubts": ["In r²SCAN a form with the displaced host atom further from the guest, or the host further rearranged, lies up to 0.9 eV below the lowest compact form. It isn't the zero here, so the barrier may be too low by that much, or the defect may break up before it travels."]}}, {"method": "HSE06", "program": "dft", "how": "r²SCAN's value, plus the change from r²SCAN to HSE06 in self-consistent single points, in 64 sites at 520 eV with 2×2×2 k-points.", "known_error": "With its own structures it did about as well as r²SCAN on those.", "barrier_eV": 0.64}, {"method": "RPA+ on r²SCAN's orbitals", "program": "dft", "how": "r²SCAN's value, plus the change from r²SCAN to exact exchange with random-phase correlation and a local short-range correction, evaluated once on r²SCAN's orbitals. That is for the whole cell of 64 sites at 500 eV, without the cores' correlation, at the one k-point (½, ½, 0).", "known_error": "It wasn't checked on this sort of defect, and was no nearer than r²SCAN to other guests' measured barriers. Another k-point moved its change by up to 0.24 eV in a test with a small gap, and by 0.03 or less in four others.", "barrier_eV": 0.64, "each_run_with_its_scf": ["39.7 minutes on 32 vCPUs, with 30 GiB", "56.6 minutes on 32 vCPUs, with 30 GiB"]}, {"method": "RPA+ on HSE06's orbitals", "program": "dft", "how": "HSE06's value, plus the change from HSE06 to exact exchange with random-phase correlation and a local short-range correction, evaluated once on HSE06's orbitals. That is for the whole cell of 64 sites at 500 eV, without the cores' correlation, at the one k-point (½, ½, 0).", "known_error": "It wasn't checked on this sort of defect, and was no nearer than r²SCAN to other guests' measured barriers. Other k-points moved its change by up to 0.05 eV in five hops in Si and Ge.", "barrier_eV": 0.64, "each_run_with_its_scf": ["63.9 minutes on 32 vCPUs, with 39 GiB", "52.5 minutes on 32 vCPUs, with 38 GiB"]}, {"method": "CCSD(T) embedded in RPA+", "program": "dft", "how": "The value in RPA+ on HSE06's orbitals, plus the change when coupled cluster with singles, doubles and perturbative triples replaces it for a region around the defect, in the same cell and at the same k-point. It keeps about 8 to 11 virtual natural orbitals for each occupied one, with an MP2 correction for more. The rest of the crystal stays in RPA+.", "known_error": "It wasn't checked on this sort of defect, and was no nearer than r²SCAN to other guests' measured barriers. A larger region or more virtual orbitals moved it by up to 0.03 eV in five simple closed-shell hops.", "why_null": "It wasn't run, since a region of whole shells, with all the nearest neighbours of the atoms that change, would have over about 48 occupied orbitals, the limit that was set for these machines' memory.", "barrier_eV": null}], "structures": {"about": "r²SCAN's places in the smaller cell, in Å, of the atoms near the change, at the minimum and then at the saddle, where like atoms are paired by nearness. The saddle needn't lie beside the minimum, so the arrows needn't show a single hop, and an atom's periodic image may be nearer to the guest than the place that is shown.", "unit_cell_ang": [[6.114, 0.0, 0.0], [0.0, 6.114, 0.0], [0.0, 0.0, 6.114]], "supercell_ang": [[0.0, 0.0, 12.228], [12.228, 0.0, 0.0], [0.0, 12.228, 0.0]], "atoms": ["In 0.00 0.00 0.00 → -0.98 0.70 0.78", "Zn -3.23 0.00 -0.01 → -3.59 0.33 -0.51", "Te -4.60 -1.56 -1.56 → -4.65 -1.65 -1.63", "Te -4.60 1.55 1.55 → -4.58 1.55 1.53", "Te -1.60 -1.60 1.59 → -1.42 -1.79 1.76", "Te -1.59 1.60 -1.60 → -1.56 1.66 -1.75", "Te 1.60 -1.60 -1.60 → 1.50 -1.52 -1.52", "Te 1.62 1.60 1.60 → 1.58 1.54 1.59", "Zn 0.01 0.00 3.22 → 0.08 -0.20 3.42", "Zn 0.02 3.23 0.01 → 0.17 3.37 0.04", "Zn 0.01 -3.23 -0.01 → 0.09 -3.15 -0.03", "Zn 3.24 0.00 0.00 → 3.08 -0.03 -0.05", "Zn 0.01 0.00 -3.24 → 0.05 -0.07 -3.15"]}, "run_times": ["r²SCAN single point, in the DFT code, 2 runs (65 atoms): 32 to 45 s each on 16 vCPUs (AMD EPYC).", "HSE06 single point, in the DFT code, 2 runs (65 atoms): 222 to 256 s each on 16 vCPUs (AMD EPYC).", "RPA+ single point on r²SCAN's orbitals, in the DFT code, 2 runs (65 atoms): 2,382 to 3,395 s each on 32 vCPUs (AMD EPYC, Intel Xeon).", "RPA+ single point on HSE06's orbitals, in the DFT code, 2 runs (65 atoms): 3,149 to 3,837 s each on 32 vCPUs (AMD EPYC)."]}